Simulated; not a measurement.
{"what": "Modifying a surface, as before an etch: added HF, on Si(111), with one H on each top Si atom", "coverage": "6 HF molecules in the cell, which is 5.2 per nm², or 2/3 for each (1×1) cell of the unreconstructed face", "series": "The coverage changes, through 1, 2, 3, 4 and 6 in the cell.", "method": "Plane-wave PAW DFT in our DFT code, with a smooth cutoff centred on 570 eV, a Γ-centred 3×3 mesh, a dipole correction, and Gaussian smearing of 0.02 eV, extrapolated to zero. Slabs and gases were relaxed in r²SCAN+rVV10. RPBE, rev-vdW-DF2 and HSE06 are single points on the r²SCAN+rVV10 structures and lattice, and of those only rev-vdW-DF2 has dispersion. The cell keeps the untreated lattice, so a modified layer can be strained. Energies have no zero-point, thermal or spin–orbit terms, and none is a barrier. Each slab's energy had a search for lower electronic states, spin-polarised ones included (a lighter one in HSE06). Each gas is the lowest of a few shapes, in each functional's own lowest spin, which needn't be the measured ground state.", "starting_surface": "H₁₈Si₅₄, over 115.2 Å². The slab was cut from the bulk crystal, with 3 bilayers and an H-capped back. The lowest bilayer and its H are held.", "search": "Basin hopping with short anneals, on the learned potentials PET-MAD-XS and PET-MAD-S (1.6), which have no spin, tried 14,299 structures, with the added atoms on the surface, in its bonds and beneath it. From the lowest, 400 more were tried on another learned potential. The lowest structures on like materials, at a lower coverage (repeated at other sites), at a neighbouring coverage (after a further search) and with other added elements were also tried here, first on a learned potential. The structure shown was missed by this coverage's own search, and made by repeating a lower coverage's changes at other sites. The surface's own atoms could move, but none was added or lost. A structure didn't count if a molecule had come off (but for a hydride that hydrogen bonds hold), if two like added atoms had bonded, if one lay among the held atoms, or if it stood over 6 Å above the starting top. DFT calculated 22 of them and relaxed 10, with PET-MAD-S choosing the optimiser's steps. The lowest in this cell needn't be the real surface's form, nor one that it can reach.", "known_errors": "This kind's check against measurements passed for structures, and missed for energies and levels. In r²SCAN+rVV10, 25 bond lengths of adatoms on metals, Si and Ge were off by a mean 1.3% (0.03 Å), and the commonest site was right in all 30 layers, though for I on Ni(100) the lowest structure was a rebuilt one, and not the measured overlayer. It overbound H, O, Cl and I on metals by a mean 12% of the bond to the free atom (0.41 eV in 14 cases, against a mark of 8%), and by 28% in the four with a halogen. On those 14, rev-vdW-DF2 erred by 12% and RPBE by 5%. They take the lowest calculated coverage, which can be below the measured one. In r²SCAN+rVV10, eight changes of a work function, ionisation energy or electron affinity were off by a mean 38% (0.51 eV, against a mark of 25%), and 11 of 12 measured signs were right. The largest error was 87% (2.6 eV), for O on diamond, where the search found a rebuilt layer that the real surface needn't have. No binding energy was checked on a semiconductor. Against nine measured enthalpies of reactions among main-group gases, the bare electronic energies were off by a mean 2% (0.16 eV) in r²SCAN+rVV10, 8% in RPBE, 5% in rev-vdW-DF2 and 2% in HSE06. Against four of tungsten's fluorides, which also lack spin–orbit coupling, r²SCAN+rVV10 overbound by a mean 7% (0.9 eV). Removal energies haven't been checked against measurements, and aren't etch rates. They can jump by several eV between coverages, with how well the hole heals. Of about 1,600 whose remaining atoms another calculation also reached, a fifth were over 10% lower with the rest in its lowest known form. RPBE's removal energies can be far below the others'. In one test each on Si, TiN and HfO₂, relaxing the slabs in RPBE at its own volume raised them by 1, 5 and 19% (up to 0.65 eV), which closed under a fifth of that difference. A second search, twice as hard and from another seed, ended over 0.05 eV a cell above or below the first in 3 of 78 plain overlayers, and in 33 of 76 rebuilt layers. Those 33 differed by a median 3% of the mean reaction energy (0.04 eV), and four by over 10%. On the same structures and one k-point, VASP differed from our DFT code by a mean 0.7% in both 173 reaction energies (0.01 eV) and 100 removal energies (0.03 eV). Lower structures can still have been missed. A rebuilt layer's shift of levels depends on the structure that its search ended in, which all the methods share. In 76 such layers a second search moved it by a mean 22% (0.24 eV) in r²SCAN+rVV10, and by up to 2 eV, with a change of sign. It moved 78 plain overlayers' shifts by a mean 4%, and seven of those by 0.05 to 0.5 eV.", "lowest_structure_in_r²SCAN+rVV10": "Back bonds broken in the cell: 6. Added atoms that lie beneath a neighbour: 0. Atoms other than H, N, O, S and halogens that lie over 1.2 Å from the starting places that they best match: 2 Si (up to 4.6 Å; 2 lifted by over 1.5 Å, and at most 3.3). Still whole: 0 of the 6 HF.", "reaction_energies_eV (negative is downhill)": [{"reaction": "HF(g) → HF(surface, split or whole)", "mean_from_the_starting_surface": {"r²SCAN+rVV10": -1.13, "RPBE": -0.73, "rev-vdW-DF2": -1.01, "HSE06": -0.91}, "methods_on_its_sign": "they agree", "mean_from_4_to_6_in_the_cell": {"r²SCAN+rVV10": -1.16, "RPBE": -0.62, "rev-vdW-DF2": -1.0, "HSE06": -0.89}}], "taking_off_an_atom": {"about": "The energy to take one atom of the surface into the gas, alone or with ligands from within 5 Å. PET-MAD-S ranked up to 12 unlike atoms that have enough within that reach, mostly with only their own and the nearest others, and DFT relaxed what the easiest of those left behind. That had no further search, so each value is an upper bound on its reaction's energy in this cell. A lone atom was taken from a modified site. Bonds and moves are net changes, since a like atom can drop into the hole. Only these products were tried.", "from_this_surface": [{"leaves_as": "SiF₃(g)", "its_unpaired_electrons_in_r²SCAN+rVV10": 1, "energy_eV": {"r²SCAN+rVV10": 2.98, "RPBE": 2.37, "rev-vdW-DF2": 2.91, "HSE06": 2.81}, "methods_on_the_sign": "they agree", "bonds_cut": {"Si–Si": 1}, "its_ligands": "It had 3 of its 3 ligands already.", "atoms_tried": 6, "largest_move_of_the_rest_Å": 1.21}, {"leaves_as": "SiF₂(g)", "its_unpaired_electrons_in_r²SCAN+rVV10": 0, "energy_eV": {"r²SCAN+rVV10": 2.14, "RPBE": 1.35, "rev-vdW-DF2": 1.74, "HSE06": 1.82}, "methods_on_the_sign": "they agree", "bonds_cut": {"Si–Si": 1, "Si–F": 1}, "net_bonds_gained_by_the_rest": {"Si–F": 1}, "its_ligands": "It had 2 of its 2 ligands already.", "atoms_tried": 9, "largest_move_of_the_rest_Å": 1.78, "with_the_rest_in_its_lowest_known_form": {"about": "Another calculation reached a lower structure of the remaining atoms, by taking SiF₂ off the surface with added HF (6 in the cell), in another structure of that surface. Getting there from this one may take several hops, which weren't calculated.", "energy_eV": {"r²SCAN+rVV10": 1.88, "RPBE": 0.66, "rev-vdW-DF2": 1.42, "HSE06": 1.37}}}], "from_the_starting_surface": [{"leaves_as": "SiH(g)", "its_unpaired_electrons_in_r²SCAN+rVV10": 1, "energy_eV": {"r²SCAN+rVV10": 6.97, "RPBE": 5.94, "rev-vdW-DF2": 6.39, "HSE06": 6.96}, "methods_on_the_sign": "they agree", "bonds_cut": {"Si–Si": 3}, "its_ligands": "It had 1 of its 1 ligand already.", "atoms_tried": 2, "largest_move_of_the_rest_Å": 0.11, "doubts": ["Some of these results are doubtful; see the notes after them."], "notes_on_the_results": {"doubts": ["It has little or no gap in r²SCAN+rVV10, and the mesh was chosen for a slab with one."]}}]}, "the_modified_layer": {"about": "All in r²SCAN+rVV10, as means over each group. For the surface's own atoms, two numbers are the values before and after the modification. Bonds are judged by distance. A back bond joins two of the starting surface's atoms, other than H and terminal groups, and counts as broken once it's 25% longer or another atom has gone into it. ICOHP (more negative for a stronger covalent bond, and not a bond energy) and the bond order ICOBI come from our DFT code's own, still provisional projection, and compare only between bonds of the same elements. Bader's charges are left out where their basins are in doubt. Löwdin's depend on the projection, and show only trends.", "added_atoms": [{"atoms": "6 F, bonded to 1 Si", "height_over_those_Å": 0.58, "Bader_charge_e": -0.87, "Löwdin_charge_e": -0.47, "F–Si": {"length_Å": 1.58, "ICOHP_eV": -8.71, "ICOBI": 0.69}}, {"atoms": "6 H, bonded to 1 Si", "height_over_those_Å": 0.66, "Bader_charge_e": -0.67, "Löwdin_charge_e": -0.07, "H–Si": {"length_Å": 1.481, "ICOHP_eV": -6.22, "ICOBI": 0.93}}], "lowest_and_highest_added_atom_over_the_starting_top_Å": [-3.17, 1.8], "mean_distance_to_the_nearest_like_added_atom_Å": {"H": 2.11, "F": 2.54}, "the_surface's_atoms": [{"atoms": "2 lifted Si, bonded to 3 F of the added atoms", "rise_Å": 3.25, "Bader_charge_e": [-0.01, 2.13], "change_of_Löwdin_charge_e": 1.69, "back_bonds_an_atom": {"before": 4.0, "kept": 1.0, "broken": 3.0}, "kept_back_bonds": {"to": "Si", "length_Å": [2.346, 2.334], "ICOHP_eV": [-5.55, -6.05], "ICOBI": [0.938, 0.879]}}, {"atoms": "6 Si, bonded to 1 H of the added atoms", "rise_Å": 0.19, "Bader_charge_e": [0.45, null], "change_of_Löwdin_charge_e": 0.12, "back_bonds_an_atom": {"before": 3.3, "kept": 2.3, "broken": 1.0}, "kept_back_bonds": {"to": "Si", "length_Å": [2.35, 2.335], "ICOHP_eV": [-5.54, -5.61], "ICOBI": [0.932, 0.945]}}], "broken_back_bonds_in_the_cell": 6}, "levels_eV": {"about": "The edges are the highest filled and lowest empty levels on the mesh, from the vacuum over the top face. The whole slab's are often states of its untreated back, so the upper half's take only levels with a third or more of their weight above about the starting slab's middle, and can jump by 1 eV or more as a level crosses that share. They are a thin slab's, which may be surface states, and aren't the bulk's ionisation energy or electron affinity.", "edges": {"r²SCAN+rVV10": {"before": {"whole_slab": [-4.92, -3.63], "upper_half": [-4.92, -3.63]}, "after": {"whole_slab": [-5.9, -4.43], "upper_half": [-5.9, -4.43]}}, "HSE06": {"before": {"whole_slab": [-5.15, -3.44], "upper_half": [-5.15, -3.44]}, "after": {"whole_slab": [-6.21, -4.31], "upper_half": [-6.21, -4.31]}}}, "rise_of_the_vacuum_level_over_the_held_atoms'_potential": {"r²SCAN+rVV10": 0.92, "RPBE": 0.89, "rev-vdW-DF2": 0.91, "HSE06": 1.0}}, "other_structures": {"others_that_r²SCAN+rVV10_relaxed_to_within_0.01_to_0.2_eV_a_cell": 0, "some_with_other_sites_or_bonds (which needn't be the next lowest)": [{"r²SCAN+rVV10_energy_above_this_one_eV_a_cell": 0.21, "added_atoms": "6 H bonded to 1 Si; 5 F bonded to 1 Si; 1 F bonded to 1 Si, with at least one of those over 0.6 Å above it. Broken bonds of the surface's own: 6."}]}, "structure": {"about": "Relaxed in r²SCAN+rVV10, in Cartesian Å, and without its 27 deepest atoms.", "cell": [[11.531, 0.0, 0.0], [-5.766, 9.986, 0.0], [0.0, 0.0, 30.0]], "added": ["F -0.96 5.34 13.82", "F 0.29 3.13 13.80", "F 6.35 6.64 13.68", "F 5.06 8.83 13.67", "F 9.34 3.19 13.30", "F 3.84 6.63 13.28", "H -2.85 8.34 11.16", "H 1.90 0.00 11.14", "H 2.84 4.94 11.01", "H 1.92 6.64 11.00", "H 1.94 5.56 8.87", "H -3.78 8.92 8.86"], "others": ["Si -0.83 3.96 13.06", "Si 5.18 7.42 12.97", "H 1.98 2.15 12.18", "H -0.98 7.28 12.18", "H 4.69 3.93 12.14", "H 1.93 8.75 12.14", "H 5.71 1.07 12.02", "H 9.65 1.00 12.01", "H 7.59 4.53 12.01", "Si -1.61 7.60 10.87", "H 0.96 5.03 10.86", "Si 1.93 1.45 10.86", "Si 4.12 4.24 10.80", "Si 1.92 8.10 10.79", "Si -0.31 4.28 10.79", "Si 5.56 7.64 10.69", "H -4.68 8.35 10.59", "Si 7.64 4.46 10.53", "Si 9.62 1.07 10.53", "Si 5.74 1.08 10.52", "Si 7.68 2.22 9.80", "Si -1.97 5.56 9.79", "Si -0.01 2.20 9.79", "Si 0.00 8.88 9.75", "Si 3.84 2.18 9.75", "Si 5.73 5.52 9.74", "Si 3.83 8.87 9.74", "Si 7.69 2.22 7.44", "Si -1.92 5.55 7.44", "Si 0.00 2.23 7.44", "Si 0.00 8.87 7.41", "Si 3.84 2.22 7.41", "Si 5.75 5.55 7.40", "Si 3.84 8.87 7.40", "Si 1.92 5.55 7.37", "Si -3.83 8.89 7.37", "Si 9.60 3.33 6.64", "Si 7.69 6.65 6.64", "Si 0.00 0.01 6.64", "Si 7.69 0.00 6.63", "Si 5.77 3.32 6.63", "Si -0.01 6.65 6.63", "Si 1.92 3.32 6.63", "Si 3.86 0.01 6.62", "Si 3.84 6.66 6.61"]}, "run_times": ["r²SCAN+rVV10 relaxation of the starting surface in our DFT code, with other functionals' single points (72 atoms): 305 s on 16 vCPUs (AMD EPYC).", "r²SCAN+rVV10 relaxations of a gas in our DFT code, with other functionals' single points, 4 runs (2 to 4 atoms): 303 to 1,851 s each on 8 vCPUs (AMD EPYC).", "relaxations with the treatment undone, on the learned potential PET-MAD-S (1.6): 20 s on 16 vCPUs (AMD EPYC).", "r²SCAN+rVV10 relaxations of the surfaces that products leave behind, in our DFT code, with other functionals' single points, 2 runs (70 to 80 atoms): 1,516 to 2,428 s each on 16 vCPUs (AMD EPYC).", "HSE06 single points in our DFT code, from r²SCAN+rVV10's states (70 atoms): 48 s on one H200.", "a look for atoms to remove, on the learned potential PET-MAD-S (1.6), 2 runs: 21 to 46 s each on 16 vCPUs (AMD EPYC, Intel Xeon).", "basin hopping on the learned potentials PET-MAD-XS and PET-MAD-S (1.6), 3 runs (84 atoms): 1,199 to 2,041 s each on 16 vCPUs (AMD EPYC, Intel Xeon).", "random changes to structures, with no calculation, 2 runs: 7 to 8 s each on 4 vCPUs (AMD EPYC).", "relaxations with a learned potential, and not DFT, 7 runs (84 atoms): 1 to 24 s each on one shared H100.", "r²SCAN+rVV10 relaxations of a coverage's candidates in our DFT code, with other functionals' single points, 3 runs (84 atoms): 383 to 1,890 s each on 16 vCPUs (AMD EPYC, AMD EPYC 9755).", "HSE06 single points in our DFT code, from r²SCAN+rVV10's states (84 atoms): 73 s on one H100."]}